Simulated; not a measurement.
{"formula": "La3Al2Ge3", "space_group": "Cmcm", "property": "magnetic ground state among collinear orders", "method": {"name": "r²SCAN", "program": "dft", "known_error": "On metals with no moment on V to Ni or in an f shell in our tests, it told rightly whether a magnet has a net moment or is an antiferromagnet in 4 of 7, gave moments to 7 of 18 that have no magnetic order, and made weak magnets' moments several times too large. Its competing phases and elements may have used any of our builds. Put on one zero, their energies agreed within 0.13 meV per atom in nine of ten, but about one magnetic run in fifty ended in another state."}, "notes": ["The moments are spins alone, and a site's is that within a sphere whose radius is about 0.4 of its atom's shortest bond.", "A label such as La1 counts that element's sites, in the structure's order."], "caution": "Some of these results are doubtful; see the notes after them.", "values": {"magnetic_order": "antiferromagnetic", "kind_of_order_is_decided_in_this_method": true, "net_moment_μB_per_formula_unit": 0.0, "site_moments_μB": {"La1": [0.11, -0.11], "La2": [0.1, -0.1, 0.05, -0.05], "Al": [0.01, -0.01, 0.0], "Ge1": [0.01, -0.01]}, "list_of_orders": [{"order": "the ground state's order (spins opposed in none of the La2–La2 pairs at 3.66 Å, all of the La1–La2 pairs at 4.04 Å, none of the La2–La2 pairs at 4.31 Å and all of the La1–La1 pairs at 6.29 Å)", "energy_meV_per_magnetic_atom": -5.7}, {"order": "spins opposed in half of the La2–La2 pairs at 3.66 Å and none at 4.31 Å", "energy_meV_per_magnetic_atom": -5.7}, {"order": "an opposed order", "energy_meV_per_magnetic_atom": -5.3}, {"order": "parallel spins", "energy_meV_per_magnetic_atom": 0}]}, "structure": {"cell": {"a": 4.308, "b": 11.849, "c": 15.067}, "sites": [["La", "4c", 0, 0.1464, 0.25], ["La", "8f", 0, 0.4387, 0.1109], ["Al", "8f", 0, 0.2719, 0.5993], ["Ge", "4c", 0, 0.8557, 0.25], ["Ge", "8f", 0, 0.1321, 0.044]], "relaxed_in": "r²SCAN", "starting_structure": "a calculated one from the Alexandria database"}, "ground_state": {"method": "r²SCAN", "program": "dft", "energy_above_hull_meV_per_atom": 91}, "notes_on_the_results": {"notes": ["By their coarse meshes of k-points, the list's energies can be several meV off.", "Spins are parallel out to 3.88 Å, and opposed in all of the La1–La2 pairs at 4.05 Å and in none of the La1–La1 pairs at 4.31 Å. Each spin is spread over several atoms or lies between them. The spin density's absolute value adds up to 0.99 μB per formula unit, and the moments within atomic spheres, without their signs, to 0.30. The state that counts as parallel spins has a net moment of 1.01 μB per formula unit. DFT often gives a metal weak moments that the real one lacks, so this one's may not be real.", "This is the lowest state found from 19 collinear starts. The list's distances and energies, per magnetic atom, are from rougher runs with fewer k-points, on the structure relaxed from parallel spins. With the two compared states relaxed and with the full k-points, this state lies 9.1 meV per magnetic atom below parallel spins. The list leaves out the starts that lost their opposed spins, or that were compared only on other k-points, and some higher states. The atoms that count as magnetic here are 2/3 of the La.", "In its magnetic order, a distortion strains the crystal by up to 0.4% and shifts atoms by up to 0.03 Å, which is averaged out in the structure that is given."]}}